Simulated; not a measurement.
{"title": "AsH₃(g) + CH₃* → AsH₂* + CH₄(g), at a surface Al atom on AlAs(110)", "sort": "exchange with a surface group", "process": "epitaxy on AlAs from the vapour, or its doping, pretreatment or contamination", "equation": "AsH₃(g) + CH₃* → AsH₂* + CH₄(g)", "surface": "AlAs(110): unreconstructed, and the face of cleavage rather than the usual one of growth. It is clean but for the reacting site. The site is two bonded surface atoms (Al and As), of which the first bears CH₃ and the second H. The step takes place at the first of those two atoms. In the equation, * marks a group on the surface.", "molecules": ["arsine"], "series": [{"series": "exchange with a surface group, as the crystal changes (reaction: AsH₃(g) + CH₃* → AsH₂* + CH₄(g); face: (110); cover of the other sites: none; other atom's group: H)", "what_changes": "the crystal", "here": "AlAs, at a surface Al atom"}, {"series": "exchange with a surface group, as the reaction changes (crystal: AlAs; face: (110); cover of the other sites: none; other atom's group: H; at a surface Al atom)", "what_changes": "the reaction", "here": "AsH₃(g) + CH₃* → AsH₂* + CH₄(g)"}], "method": {"slab": "The slab has 5 atomic layers, and was built at the bulk's r²SCAN+rVV10 lattice constants. Its lowest layer is held, as is the underside's ending of H. The top's reconstruction and cover were chosen, and weren't tested against others. For this record DFT relaxed all but the 24 held atoms of the slab's 77 (Al₃₀As₃₀CH₁₆), in a periodic cell of 12.02 by 11.33 Å at 90° (1.36 nm²) that is 25 Å high.", "dft": "Plane-wave PAW DFT in our DFT code, with a cutoff of 510 eV (around which the plane waves fade out), a 2×2 mesh of k-points shifted from Γ by 0.5 and 0.5 of a step, Gaussian smearing of 0.02 eV and a dipole correction. Each gas is one molecule in a box, at the same cutoff. Structures were converged on r²SCAN+rVV10's own forces, to 0.03 eV/Å unless a doubt says otherwise, by our optimiser, in which a learned potential only chooses the next point. Each energy is then a single point with a search for lower electronic states, magnetic ones included. The values in HSE06-D3(BJ), rev-vdW-DF2, RPBE and ωB97M-V are such single points on r²SCAN+rVV10's structures, and not those methods' own minima or saddles. RPBE has no dispersion term, so can put a state that dispersion binds, as it does a large adsorbed molecule, far too high.", "search": "Paths were searched with the potential PET-MAD (PET-MAD-S 1.6, learned from r²SCAN without spin), with D3(BJ) added. From 3 choices of reacting atoms it relaxed 105 poses with the bonds half made, tried to climb from 11 of them to saddles, and drove the bonds from 10 other starts, and found 13 paths, repeats included. A first search, which drew the gas to the group's own site, gave a higher path. This one drew it to the bare atoms beside that site. 3 of the lowest paths were then tried in DFT. The record gives one that runs downhill from the gas if there is one, and otherwise the lowest, preferring those without side reactions. Each saddle has a negative curvature in DFT, and was followed down on both sides. A lower path, or another reaction altogether, may exist. Any barrier between the gas and the path's start wasn't searched for in DFT.", "zero_point_terms": "They are harmonic, from the vibrations of 16 atoms at and around the reacting bonds, with all the others held. Each is for r²SCAN+rVV10's own states, and needn't suit a method whose value is between others.", "warnings": "The optimiser's points go through the program's interface for dynamics, which can warn of a trajectory's energy whenever the search jumps to an unrelated structure. A real change of electronic state at a given structure shows against its single point, and is then listed as a doubt."}, "known_errors": ["This sort of step hasn't been checked against measurements. Where 17 of our saddles' energies from the gas were set against experiments, mostly for small molecules on silicon and metals, r²SCAN+rVV10 was off by 0.38 eV on average (70% of their mean size), and too low in 16. On the same structures the error was 0.30 eV (55%) in rev-vdW-DF2, 0.28 eV (51%) in RPBE.", "In 94 random steps of this kind, a second search with two to four times the tries found a path more than 0.1 eV lower, or one with no barrier, in 6, where barriers averaged 1.0 eV. Six slower ones hadn't ended, and neither search can find a mechanism that wasn't among its routes.", "On our structures, mostly of non-metals, VASP's single points repeated 133 of r²SCAN+rVV10's barriers to 0.008 eV on average (1% of their mean size), and 159 reaction energies to 0.012 eV (1%). A finer k-mesh moved such values by under 0.01 eV on average (under 1%), and by 0.17 eV at most.", "Energies are electronic ones, extrapolated to no smearing, with no zero-point, thermal or entropy terms and no spin–orbit coupling. They hold for this slab and coverage, and the slab's size wasn't varied for this case."], "reacting_bonds": {"site_and_mechanism": "the molecule's H atom bonds to the surface group's C atom, and the rest of the molecule stays on the surface", "bonds_to_form": ["H79–C74"], "bonds_to_break": ["As78–H79", "Al8–C74"], "pairs_that_the_search_drew_together": ["As78–Al7"]}, "outcome": "One saddle was found on the path.", "values": [{"quantity": "barrier", "definition": "The energy of the saddle less that of the path's start.", "eV": {"r²SCAN+rVV10": 0.89, "HSE06-D3(BJ)": 0.93, "rev-vdW-DF2": 0.89, "RPBE": 0.99, "ωB97M-V": 1.15}, "agreement": "The slab's 4 methods with dispersion span 0.26 eV, or 29% of r²SCAN+rVV10's value.", "zero_point_term_to_add_eV": {"r²SCAN+rVV10": -0.06}}, {"quantity": "saddle's energy from the gas", "definition": "The energy of the saddle less that of the reactants apart. It's negative where the saddle lies below the gas's level.", "eV": {"r²SCAN+rVV10": -0.01, "HSE06-D3(BJ)": -0.17, "rev-vdW-DF2": 0.15, "RPBE": 0.74, "ωB97M-V": 0.23}, "agreement": "The slab's 4 methods with dispersion disagree on the sign, and span 0.40 eV.", "zero_point_term_to_add_eV": {"r²SCAN+rVV10": 0.0}}, {"quantity": "reverse barrier", "definition": "The energy of the saddle less that of the path's end.", "eV": {"r²SCAN+rVV10": 1.01, "HSE06-D3(BJ)": 1.04, "rev-vdW-DF2": 1.08, "RPBE": 1.26, "ωB97M-V": 1.28}, "agreement": "The slab's 4 methods with dispersion span 0.27 eV, or 27% of r²SCAN+rVV10's value.", "zero_point_term_to_add_eV": {"r²SCAN+rVV10": -0.1}}, {"quantity": "adsorption energy", "definition": "The energy of the path's start less that of the reactants apart. It's negative where the gas binds, before it reacts. Only places near the reacting sites were searched.", "eV": {"r²SCAN+rVV10": -0.9, "HSE06-D3(BJ)": -1.11, "rev-vdW-DF2": -0.74, "RPBE": -0.25, "ωB97M-V": -0.92}, "agreement": "The slab's 4 methods with dispersion agree on the sign, and span 0.37 eV, or 41% of r²SCAN+rVV10's value. RPBE, without dispersion, has the same sign as r²SCAN+rVV10.", "zero_point_term_to_add_eV": {"r²SCAN+rVV10": 0.06}}, {"quantity": "reaction energy", "definition": "The energy of the products apart less that of the reactants apart. It's negative where the step releases energy. The surface after was relaxed from this path's end, and may not be in its lowest form.", "eV": {"r²SCAN+rVV10": -0.76, "HSE06-D3(BJ)": -0.89, "rev-vdW-DF2": -0.74, "RPBE": -0.7, "ωB97M-V": -0.73}, "agreement": "The slab's 4 methods with dispersion agree on the sign, and span 0.16 eV, or 21% of r²SCAN+rVV10's value. RPBE, without dispersion, has the same sign as r²SCAN+rVV10.", "zero_point_term_to_add_eV": {"r²SCAN+rVV10": 0.08}}, {"quantity": "reaction energy before anything leaves", "definition": "The energy of the path's end less that of the reactants apart.", "eV": {"r²SCAN+rVV10": -1.02, "HSE06-D3(BJ)": -1.21, "rev-vdW-DF2": -0.94, "RPBE": -0.52, "ωB97M-V": -1.05}, "agreement": "The slab's 4 methods with dispersion agree on the sign, and span 0.27 eV, or 26% of r²SCAN+rVV10's value. RPBE, without dispersion, has the same sign as r²SCAN+rVV10.", "zero_point_term_to_add_eV": {"r²SCAN+rVV10": 0.1}}, {"quantity": "desorption energy of what leaves", "definition": "The energy of the products apart less that of the path's end. It includes the surface's relaxation afterwards, and no barrier to it was searched for.", "eV": {"r²SCAN+rVV10": 0.26, "HSE06-D3(BJ)": 0.32, "rev-vdW-DF2": 0.19, "RPBE": -0.18, "ωB97M-V": 0.32}, "agreement": "The slab's 4 methods with dispersion agree on the sign, and span 0.13 eV, or 50% of r²SCAN+rVV10's value. RPBE, without dispersion, has the opposite sign to r²SCAN+rVV10.", "zero_point_term_to_add_eV": {"r²SCAN+rVV10": -0.03}}], "rate_constants": {"about": "log₁₀ of rates in s⁻¹ over one saddle at one site, by harmonic transition-state theory. Each takes its method's energies, and r²SCAN+rVV10's quantum vibrations of the atoms that the zero-point terms cover, with those under 50 cm⁻¹ raised to that. The spread is that of the methods with dispersion. It isn't the whole error, since tunnelling, other paths, anharmonic motion and the other atoms' entropy are left out. None is given where a barrier is too low for the theory, or from a molecule that the method binds by under 3kT. They haven't been checked against measurements, and aren't rates of growth or etching.", "tables": [{"of": "From the gas over the saddle. It's for a free site and an ideal gas at 1 Torr, and holds while adsorbed molecules mostly desorb again. None is given where they would mostly fill the site.", "rates": [{"celsius": 400, "log10_per_second": {"r²SCAN+rVV10": 1.2, "HSE06-D3(BJ)": 2.5, "rev-vdW-DF2": 0.1, "RPBE": -4.3, "ωB97M-V": -0.5}, "spread_in_decades": 3.0}, {"celsius": 550, "log10_per_second": {"r²SCAN+rVV10": 1.3, "HSE06-D3(BJ)": 2.3, "rev-vdW-DF2": 0.4, "RPBE": -3.2, "ωB97M-V": -0.1}, "spread_in_decades": 2.4}, {"celsius": 700, "log10_per_second": {"r²SCAN+rVV10": 1.4, "HSE06-D3(BJ)": 2.3, "rev-vdW-DF2": 0.6, "RPBE": -2.4, "ωB97M-V": 0.2}, "spread_in_decades": 2.1}]}, {"of": "From the path's start over the saddle. The molecule can desorb instead, so this doesn't rank gases by how readily they react.", "rates": [{"celsius": 400, "log10_per_second": {"r²SCAN+rVV10": 5.3, "HSE06-D3(BJ)": 5.0, "rev-vdW-DF2": 5.3, "RPBE": 4.6, "ωB97M-V": 3.4}, "spread_in_decades": 1.9}, {"celsius": 550, "log10_per_second": {"r²SCAN+rVV10": 6.4, "HSE06-D3(BJ)": 6.2, "rev-vdW-DF2": 6.5, "RPBE": null, "ωB97M-V": 4.9}, "spread_in_decades": 1.6}, {"celsius": 700, "log10_per_second": {"r²SCAN+rVV10": 7.2, "HSE06-D3(BJ)": 7.0, "rev-vdW-DF2": 7.2, "RPBE": null, "ωB97M-V": 5.9}, "spread_in_decades": 1.3}]}, {"of": "Backwards from the path's end over the saddle. The molecule can desorb instead, so this doesn't rank gases by how readily they react.", "rates": [{"celsius": 400, "log10_per_second": {"r²SCAN+rVV10": 3.4, "HSE06-D3(BJ)": 3.2, "rev-vdW-DF2": null, "RPBE": null, "ωB97M-V": 1.5}}, {"celsius": 550, "log10_per_second": {"r²SCAN+rVV10": 4.6, "HSE06-D3(BJ)": 4.5, "rev-vdW-DF2": null, "RPBE": null, "ωB97M-V": 3.0}}, {"celsius": 700, "log10_per_second": {"r²SCAN+rVV10": null, "HSE06-D3(BJ)": 5.3, "rev-vdW-DF2": null, "RPBE": null, "ωB97M-V": 4.1}}]}]}, "notes": ["A separate search over sites and conformers found no product of this equation alone that lies more than 0.05 eV below this path's."], "states": {"about": "All of these are r²SCAN+rVV10's, unless a key names another method. An atom's number is its place in the cell, and a bonded neighbour is any atom within about 1.3 times the sum of the covalent radii, which at a saddle can be a mere contact. Energies count from the surface before the step, with any arriving gas far away. An imaginary wavenumber is from DFT's curvature along a direction that the optimiser's model gave, so its size is a lower limit. Stiff vibrations are the harmonic ones above 1300 cm⁻¹, of the atoms around the reacting bonds alone. A slab's gap and edges are those of the whole thin slab at its k-points, surface states and underside included, so they aren't the material's own. Those points omit Γ, so they can overstate even the slab's gap, and serve only to compare states. Where a molecule has no bound empty level, its LUMO is a state of its box. The dipole is the whole cell's, and is positive where its positive end is on top.", "in_order": [{"state": "the surface before the step", "is": "a minimum", "lengths_Å": {"Al8–C74": 1.95}, "stiff_vibrations_per_cm": [1437, 1440, 2197, 3008, 3083, 3093], "bonded_neighbours_Å": {"Al7": "As6 2.37, As19 2.39, As4 2.43", "Al8": "C74 1.95, As5 2.46, As20 2.49, As4 2.56", "C74": "H75 1.09, H77 1.09, H76 1.09, Al8 1.95"}, "bader_charges_e": {"Al7": 1.99, "Al8": 2.19, "C74": -0.75}, "gap_eV": {"r²SCAN+rVV10": 1.9, "HSE06-D3(BJ)": 2.27}, "band_edges_from_the_vacuum_eV": {"r²SCAN+rVV10": {"highest_filled": -5.7, "lowest_empty": -3.79}, "HSE06-D3(BJ)": {"highest_filled": -5.91, "lowest_empty": -3.65}}, "dipole_e_Å": 0.1}, {"state": "the arriving gas", "is": "a molecule of AsH₃", "lengths_Å": {"As78–H79": 1.52}, "stiff_vibrations_per_cm": [2189, 2204, 2204], "bonded_neighbours_Å": {"As78": "H81 1.52, H80 1.52, H79 1.52", "H79": "As78 1.52"}, "bader_charges_e": {"As78": 0.75, "H79": -0.25}, "homo_lumo_gap_eV": {"r²SCAN+rVV10": 6.79, "HSE06-D3(BJ)": 6.85}}, {"state": "the path's start", "is": "a minimum", "energy_eV": -0.9, "lengths_Å": {"H79–C74": 2.93, "As78–H79": 1.5, "Al8–C74": 1.96, "As78–Al7": 2.58}, "bonded_neighbours_Å": {"Al7": "As6 2.41, As19 2.42, As4 2.47, As78 2.58", "Al8": "C74 1.96, As5 2.45, As20 2.49, As4 2.54", "C74": "H75 1.09, H77 1.09, H76 1.10, Al8 1.96", "As78": "H79 1.50, H81 1.50, H80 1.50, Al7 2.58", "H79": "As78 1.50"}, "bader_charges_e": {"Al7": 2.07, "Al8": 2.19, "C74": -0.73, "As78": 0.54, "H79": -0.17, "sum over the atoms from the gas": -0.01}, "gap_eV": {"r²SCAN+rVV10": 1.96, "HSE06-D3(BJ)": 2.32}, "dipole_e_Å": 0.52}, {"state": "the saddle", "is": "a saddle", "energy_eV": -0.01, "lengths_Å": {"H79–C74": 1.44, "As78–H79": 1.82, "Al8–C74": 2.09, "As78–Al7": 2.48}, "angles_deg": {"As78–H79–C74": 163, "Al8–C74–H79": 80}, "imaginary_wavenumber_per_cm": 1094, "bonded_neighbours_Å": {"Al7": "As6 2.42, As19 2.44, As78 2.48, As4 2.51", "Al8": "C74 2.09, As5 2.44, As20 2.45, As4 2.50", "C74": "H76 1.09, H75 1.09, H77 1.11, Al8 2.09", "As78": "H81 1.50, H80 1.51, H79 1.82, Al7 2.48", "H79": "As78 1.82"}, "bader_charges_e": {"Al7": 2.08, "Al8": 2.17, "C74": -0.69, "As78": 0.02, "H79": 0.19}, "gap_eV": {"r²SCAN+rVV10": 2.0, "HSE06-D3(BJ)": 2.36}, "dipole_e_Å": 0.42}, {"state": "the path's end", "is": "a minimum", "energy_eV": -1.02, "lengths_Å": {"H79–C74": 1.1, "As78–H79": 3.21, "Al8–C74": 2.81, "As78–Al7": 2.46}, "bonded_neighbours_Å": {"Al7": "As6 2.45, As78 2.46, As19 2.48, As4 2.54", "Al8": "As5 2.38, As20 2.40, As4 2.45", "C74": "H76 1.09, H75 1.09, H77 1.09, H79 1.10", "As78": "H81 1.52, H80 1.53, Al7 2.46", "H79": "C74 1.10"}, "bader_charges_e": {"Al7": 2.05, "Al8": 2.04, "C74": -0.07, "As78": -0.15, "H79": -0.05}, "gap_eV": {"r²SCAN+rVV10": 1.92, "HSE06-D3(BJ)": 2.29}, "dipole_e_Å": 0.14}, {"state": "the surface after the step", "is": "a minimum", "lengths_Å": {"As78–Al7": 2.45}, "stiff_vibrations_per_cm": [2131, 2166, 2198], "bonded_neighbours_Å": {"Al7": "As6 2.45, As78 2.45, As19 2.48, As4 2.55", "Al8": "As5 2.37, As20 2.39, As4 2.44", "As78": "H81 1.52, H80 1.53, Al7 2.45"}, "bader_charges_e": {"Al7": 2.05, "Al8": 1.99, "As78": -0.14}, "gap_eV": {"r²SCAN+rVV10": 1.86, "HSE06-D3(BJ)": 2.24}, "band_edges_from_the_vacuum_eV": {"r²SCAN+rVV10": {"highest_filled": -5.82, "lowest_empty": -3.96}, "HSE06-D3(BJ)": {"highest_filled": -6.05, "lowest_empty": -3.81}}, "dipole_e_Å": -0.02}, {"state": "the leaving gas", "is": "a molecule of CH₄", "lengths_Å": {"H79–C74": 1.09}, "bonded_neighbours_Å": {"C74": "H79 1.09, H77 1.09, H75 1.09, H76 1.09", "H79": "C74 1.09"}, "bader_charges_e": {"C74": 0.02, "H79": 0.0}, "homo_lumo_gap_eV": {"r²SCAN+rVV10": 9.74, "HSE06-D3(BJ)": 10.18}}]}, "structures": {"about": "Positions in Å of the reacting groups and the atoms that hold them, with the vacuum along +z. The slab is periodic in its plane, so two bonded atoms may be printed a cell apart. The minima and saddles are r²SCAN+rVV10's.", "the path's start": "As4 2.06 4.27 15.16; As5 6.02 3.96 15.52; As6 -2.02 3.98 15.53; Al7 -0.13 5.40 15.07; Al8 4.21 5.60 15.42; As19 0.00 7.03 13.28; As20 4.01 6.98 13.35; C74 4.11 6.63 17.08; H75 3.47 7.52 17.00; H76 3.75 6.01 17.91; H77 5.11 6.99 17.37; As78 0.05 6.71 17.29; H79 1.34 7.30 17.76; H80 -0.27 5.84 18.48; H81 -0.89 7.85 17.55", "the saddle": "As4 2.00 4.20 15.09; As5 5.98 4.00 15.54; As6 -2.02 4.00 15.55; Al7 -0.14 5.49 15.20; Al8 4.10 5.54 15.30; As19 0.00 7.02 13.30; As20 4.00 7.01 13.33; C74 4.16 6.73 17.03; H75 3.91 7.77 17.25; H76 4.26 6.16 17.96; H77 5.19 6.85 16.63; As78 0.94 6.59 17.13; H79 2.74 6.61 16.85; H80 0.77 5.56 18.23; H81 0.33 7.76 17.85", "the path's end": "As4 1.95 4.26 15.15; As5 6.03 3.97 15.54; As6 -2.02 3.96 15.53; Al7 -0.20 5.60 15.40; Al8 4.15 5.32 14.94; As19 -0.01 6.98 13.35; As20 4.01 7.05 13.28; C74 4.08 6.78 17.35; H75 3.77 7.61 17.97; H76 4.32 5.91 17.96; H77 4.96 7.10 16.78; As78 0.12 6.83 17.51; H79 3.22 6.57 16.71; H80 0.14 5.48 18.23; H81 -1.39 6.94 17.70"}, "run_times": ["relaxations with the learned potential PET-MAD and D3(BJ) (77 atoms): 23 s on 8 vCPUs (Intel Xeon).", "search for the step's paths with the learned potential PET-MAD and D3(BJ), 2 runs (81 atoms): 737 to 1,289 s each on 16 vCPUs (AMD EPYC).", "r²SCAN+rVV10 relaxation in our DFT code, with the learned potential PET-MAD choosing the steps, 13 runs (76 to 81 atoms): 47 to 175 s each on 16 vCPUs (AMD EPYC, Intel Xeon, Intel Xeon Platinum 8488C).", "r²SCAN+rVV10 single point in our DFT code, with a search for lower electronic states, 19 runs (76 to 81 atoms): 79 to 296 s each on 16 vCPUs (AMD EPYC, Intel Xeon).", "r²SCAN+rVV10 relaxation of a molecule in our DFT code, with the learned potential PET-MAD choosing the steps, 3 runs (4 to 5 atoms): 14 to 28 s each on 8 vCPUs (AMD EPYC, Intel Xeon).", "r²SCAN+rVV10 single point of a molecule in our DFT code, with a search for lower electronic states, 3 runs (4 to 5 atoms): 15 to 28 s each on 8 vCPUs (AMD EPYC, Intel Xeon).", "r²SCAN+rVV10 search for saddles and their ends in our DFT code, with the learned potential PET-MAD choosing the steps, 2 runs (81 atoms): 728 to 942 s each on 16 vCPUs (AMD EPYC).", "rev-vdW-DF2 single point of a molecule in our DFT code, with a search for lower electronic states, 3 runs (4 to 5 atoms): 11 to 34 s each on 8 vCPUs (AMD EPYC, Intel Xeon).", "RPBE single point of a molecule in our DFT code, with a search for lower electronic states, 3 runs (4 to 5 atoms): 7 to 13 s each on 8 vCPUs (AMD EPYC, Intel Xeon).", "HSE06-D3(BJ) single point of a molecule in our DFT code, with a search for lower electronic states, 3 runs (4 to 5 atoms): 11 to 13 s each on 8 vCPUs (AMD EPYC, Intel Xeon).", "ωB97M-V single point of a molecule in our DFT code, with a search for lower electronic states, 3 runs (4 to 5 atoms): 36 to 64 s each on 8 vCPUs (AMD EPYC, Intel Xeon).", "rev-vdW-DF2 single point in our DFT code, with a search for lower electronic states (77 atoms): 80 s on 16 vCPUs (AMD EPYC).", "RPBE single point in our DFT code, with a search for lower electronic states (77 atoms): 55 s on 16 vCPUs (AMD EPYC).", "HSE06-D3(BJ) single point in our DFT code, with a search for lower electronic states (77 atoms): 489 s on 16 vCPUs (Intel Xeon).", "ωB97M-V single point in our DFT code, with a search for lower electronic states (77 atoms): 3,105 s on 16 vCPUs (Intel Xeon).", "rev-vdW-DF2 single points on 4 structures in our DFT code, with a search for lower electronic states, 2 runs (81 atoms): 308 to 314 s each on 16 vCPUs (AMD EPYC).", "RPBE single points on 4 structures in our DFT code, with a search for lower electronic states, 2 runs (81 atoms): 193 s each on 16 vCPUs (AMD EPYC).", "HSE06-D3(BJ) single points on 4 structures in our DFT code, with a search for lower electronic states (81 atoms): 1,671 s on 16 vCPUs (AMD EPYC).", "ωB97M-V single points on 4 structures in our DFT code, with a search for lower electronic states (81 atoms): 14,431 s on 16 vCPUs (Intel Xeon).", "r²SCAN+rVV10 force constants by finite differences in our DFT code, 10 runs (76 to 81 atoms): 542 to 3,216 s each on 16 vCPUs (AMD EPYC, Intel Xeon).", "r²SCAN+rVV10 force constants by finite differences in our DFT code, 3 runs (4 to 5 atoms): 38 to 178 s each on 8 vCPUs (AMD EPYC, Intel Xeon).", "HSE06-D3(BJ) single points on 4 structures in our DFT code, with a search for lower electronic states (81 atoms): 73 s on one H100.", "ωB97M-V single points on 4 structures in our DFT code, with a search for lower electronic states (81 atoms): 187 s on one H100.", "search for the lowest product with the learned potential PET-MAD and D3(BJ) (81 atoms): 149 s on 16 vCPUs (AMD EPYC)."]}